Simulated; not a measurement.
{"formula": "KTl2MgF5", "space_group": "Immm", "property": "spin–orbit splittings at the band edges", "method": {"name": "r²SCAN with spin–orbit coupling", "program": "dft", "known_error": "In our tests on 11 semiconductors with no atom heavier than tellurium, r²SCAN's split-off energies were typically 5% under the measured ones (in Carrier and Wei, arXiv:cond-mat/0403409), while its gaps are usually too narrow, and its spin splittings have had only one test against measurement (Sakano et al., arXiv:1205.3005)."}, "notes": ["The bands, and so the gap, were made self-consistent with spin–orbit coupling, with no atom moved.", "The crystal has an inversion, which with time reversal keeps every level twofold, so no band's spins are split.", "Coordinates of k are in the reciprocal axes of the conventional cell.", "The remaining notes are on the crystal's structure and ground state.", "Without spin–orbit coupling, the gap in r²SCAN of a halide of Tl or Pb is typically about 10% too narrow.", "With spin–orbit coupling a gap in r²SCAN is usually too narrow, so it needn't be nearer the real one than the gap without."], "structure": {"cell": {"a": 3.884, "b": 6.016, "c": 13.283}, "sites": [["K", "2a", 0, 0, 0], ["Tl", "4j", 0.5, 0, 0.292], ["Mg", "2c", 0.5, 0.5, 0], ["F", "2d", 0.5, 0, 0.5], ["F", "8l", 0, 0.232, 0.3928]], "relaxed_in": "r²SCAN", "starting_structure": "a calculated one from the Alexandria database"}, "values": {"r²SCAN_gap_without_the_coupling_eV": 3.89, "r²SCAN_gap_with_the_coupling_eV": 3.73, "valence_top_at": "near k = (0.33, 0, 0)", "conduction_bottom_at": "zone-boundary point k = (0.5, 0.5, 0)", "valence_spin_splitting_meV": 0, "valence_spin_splitting_coefficient_α_eV_Å": 0, "conduction_spin_splitting_meV": 0, "conduction_spin_splitting_coefficient_α_eV_Å": 0}, "ground_state": {"method": "r²SCAN", "program": "dft", "energy_above_hull_meV_per_atom": 55, "magnetic_order": "none"}, "notes_on_the_results": {"notes": ["Without the coupling, neither edge is a threefold level that lies clear of the other bands, so no split-off energy is given."]}, "run_times": {"this_property": ["r²SCAN+SOC single point with band energies (9 atoms, 60 k-points, with a search for the band edges over many further k-points): 10 s on 16 vCPUs (Intel Xeon)."]}}